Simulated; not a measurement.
{"title": "HF breaking the Si–O back bond of (*CH₂)(*O)₂SiF, with H₂O as the proton's relay, on α-cristobalite SiO₂(101) with 4.9 single silanols per nm²", "sort": "cleavage of a back bond", "process": "chemical etching, by neutral molecules or atoms in a vacuum, with no ions, light or solvent", "equation": "(*CH₂)(*O)₂SiF + HF(g) + H₂O(g) → (*CH₂)(*O)SiF₂ + *OH + H₂O(g)", "notation": "A star marks an atom that is bound to the rest of the solid, a dot a dangling bond, and (g) one molecule or atom in the gas.", "surface": "α-cristobalite SiO₂(101) with 4.9 single silanols per nm². CH₂ took the place of one of the O atoms that bind the reacting atom to the solid. On the reacting Si atom, F took the place of OH.", "molecules": ["HF, hydrogen fluoride", "H₂O, water"], "series": [{"series": "A molecule breaks one of a surface atom's bonds (the etchant: HF; the surface: α-cristobalite SiO₂(101) with 4.9 single silanols per nm²; the site: 1; the bond: to *O (a back bond); the atom's end groups: F; the atom's bonds to the solid: 3; the atom's replaced neighbours: 1 CH₂)", "what_changes": "the proton's relay", "here": "H₂O"}, {"series": "A molecule breaks one of a surface atom's bonds (the etchant: HF; the proton's relay: H₂O; the surface: α-cristobalite SiO₂(101) with 4.9 single silanols per nm²; the site: 1; the atom's end groups: F; the atom's bonds to the solid: 3; the atom's replaced neighbours: 1 CH₂; the kind of bond: one to the solid)", "what_changes": "the bond", "here": "to *O (a back bond)"}, {"series": "A molecule breaks one of a surface atom's bonds (the etchant: HF; the proton's relay: H₂O; the surface: α-cristobalite SiO₂(101) with 4.9 single silanols per nm²; the site: 1; the atom's end groups: F; the atom's bonds to the solid: 3; the kind of bond: one to the solid)", "what_changes": "the atom's replaced neighbours, and where an atom has unlike bonds the one that breaks", "here": "1 CH₂, bond to *O (a back bond)"}], "method": {"slab": "The slab was cut from the bulk crystal, with two sheets of tetrahedra. Its lowest layers are held at the bulk's places, and their cut bonds are capped with H. Its top was annealed with the learned potential PET-MAD-S 1.6, and r²SCAN+rVV10 then chose among several forms. For this record DFT relaxed all but the 40 held atoms of the slab's 113 (Si₃₂CH₁₇O₆₂F), in a periodic cell of 12.86 by 12.86 Å at 99° (1.63 nm²) that is 25 Å high. The cell's sides and the held atoms' places were set beforehand, with our DFT code, another plane-wave PAW code.", "dft": "Plane-wave PAW DFT in VASP 6.6.1, with a cutoff of 500 eV, the Γ point alone, Gaussian smearing of 0.01 eV and a dipole correction. Each gas is one molecule in a box, at the same cutoff. The PAW datasets are VASP's C_GW_new, F_GW_new, H_GW, O_GW_new and Si, whose projectors are applied in real space on slabs. Structures were converged on r²SCAN+rVV10's own forces, to 0.03 eV/Å unless a doubt says otherwise, by our optimiser, in which a learned potential only chooses the next point. Each energy is then a single point from a fresh start, with its total moment held at a whole number. Where a closed shell on a slab had orbitals that polarise easily, or a narrow gap, a start with opposed moments was tried too, and a triplet if that won, if the gap was narrow or, in r²SCAN+rVV10, if one atom had filled and empty levels close together. A molecule with a small gap was tried at other total moments. Other methods began from r²SCAN+rVV10's moments, and on a slab kept an open shell's total. The lowest state is given, and that search can miss a lower one. The values in HSE06-D3(BJ), rev-vdW-DF2 and RPBE are such single points on r²SCAN+rVV10's structures, and not those methods' own minima or saddles. RPBE has no dispersion term, so can put a state that dispersion binds, as it does a large adsorbed molecule, far too high. Short launches in RPBE start each run, seed its spins, and print the charges of r²SCAN+rVV10's orbitals, which they then hold still. Their energies and forces, of which VASP can warn, aren't used. HSE06's exact exchange is on VASP's coarser grid (PRECFOCK = Fast), which by an estimate puts about 1% of such cases off by 0.02 to 0.05 eV, or over 10% of a small value.", "search": "Paths were searched with the potential PET-MAD (PET-MAD-S 1.6, learned from r²SCAN without spin), with D3(BJ) added. From 2 choices of reacting atoms it relaxed 179 poses with the bonds half made, tried to climb from 27 of them to saddles, and drove the bonds from 16 other starts, and found 32 paths, repeats included. 9 of the lowest paths were then tried in DFT. The record gives one that runs downhill from the gas if there is one, and otherwise the lowest, preferring those without side reactions. Each saddle has a negative curvature in DFT, and was followed down on both sides. A lower path, or another reaction altogether, may exist. Any barrier between the gas and the path's start wasn't searched for in DFT. Beside those counts, a second search from 40 new starts, with another learned potential, offered DFT two further paths. The lowest product was also sought by a second search, from new starts. Adsorbed forms were then sought again, by 236 relaxations on PET-MAD, this time also keeping those in which a proton passes to a base. DFT relaxed none of the new forms.", "clusters": "A value “on a cluster” is the slab's in HSE06-D3(BJ), plus the named method's less HSE06-D3(BJ)'s on CH10F2O3Si2, which is cut from each structure around the reacting atoms, with H on its 5 cut bonds. A gas is its own cluster. Those runs are PySCF's, all-electron and scalar-relativistic (X2C), with density fitting and no counterpoise correction. The functionals are in x2c-TZVPPall with added diffuse functions, and the VV10 and rVV10 terms are evaluated on densities that were converged without them. CCSD(T) is on restricted Hartree–Fock orbitals in x2c-TZVPPall, with a frozen core, and without the empty natural orbitals that MP2 and HSE06 hardly fill. MP2 adds those orbitals and the step to x2c-QZVPPall with diffuse functions, without extrapolating. Whatever the cluster leaves out, such as most of a molecule's binding by dispersion, stays the hybrid's. As a test of the cut, the change from r²SCAN+rVV10 to HSE06-D3(BJ) in the barrier differs by 0.02 eV between cluster and slab, or 1% of that value. In six steps of deposition, ωB97M-V's values on a cluster lay a mean 0.07 eV (6%) from its values on the whole slab in our DFT code, mostly binding more, and 0.19 eV (25%) for one adsorption.", "zero_point_terms": "They are harmonic, from the vibrations of 13 atoms at and around the reacting bonds, with all the others held. DFT's are from central differences of 0.03 Å, which soften the turning of an X–H, so that a free H₂'s or HF's reads up to about 200i cm⁻¹. "}, "known_errors": ["Where 17 saddles from the same search were set against experiments, mostly for small molecules on silicon and metals, r²SCAN+rVV10's energy from the gas was off by 0.38 eV on average (70% of their mean size), and too low in 16. Against seven measured activation energies of eliminations from silanes, halodisilanes and germanes in the gas, r²SCAN+rVV10 with zero-point terms was off by 0.18 eV on average (8%), and missed our mark on the changes between like reactions (0.28 eV off, or about 100% of their mean size). On those molecules ωB97M-V (7%) and CCSD(T) (5%) met our marks. The highest step of one atom's removal didn't predict the measured activation energies of eight whole etches of Si and SiO₂, and missed our mark. Three of those, all by halogens or their atoms, had a stage for which no path to a stable product was found, and the other five were off by 0.8 eV on average (about 80%). These checks, and any counts of repeated searches, are from calculations in our DFT code, another code. The quickest 26 of 28 steps that were searched afresh in both codes had the same sort of outcome, though in one a search found only a part of the path. Their r²SCAN+rVV10 barriers and other energies differed by a mean 0.018 eV (under 2%), and by at most 0.05 eV but for two reaction energies (0.13 and 0.28 eV), whose searches probably found different products. The other 2 weren't compared.", "In a random 44 steps with a whole barrier, a harder search from another seed moved that by a mean 0.04 eV (3%), and lowered no highest saddle by over 0.05 eV, but in two it found only a barrier 0.3 or 0.5 eV (5 or 48%) higher. Of eight with a partial or stray path, it lowered one by 1.05 eV (75% of those barriers' mean). Of 11 with no barrier, it gave a saddle in one. ", "Energies are electronic ones, extrapolated to no smearing, with no zero-point, thermal or entropy terms and no spin–orbit coupling. They hold for this slab and coverage, and the slab's size wasn't varied for this case.", "A lower adsorbed form may still lie nearby. "], "reacting_bonds": {"mechanism_searched": "The reacting Si atom gains F, and the O atom from which it parts gains H. The proton goes by way of H₂O, which takes it and gives up one of its own.", "site_and_mechanism": "by a relay", "bonds_to_form": ["Si81–F114", "O116–H115", "O78–H117"], "bonds_to_break": ["F114–H115", "O116–H117", "Si81–O78"]}, "outcome": "One saddle was found on the path. The step's largest rise is from the adsorbed complex to the products apart.", "values": [{"quantity": "barrier", "definition": "The energy of the saddle less that of the adsorbed complex. The path itself starts 0.04 eV above the latter, and no barrier between those two was calculated.", "eV": {"r²SCAN+rVV10": 1.32, "CCSD(T) on a cluster": 1.59, "HSE06-D3(BJ)": 1.54, "rev-vdW-DF2": 1.34, "RPBE": 1.87, "ωB97M-V on a cluster": 1.46}, "agreement": "The slab's 3 methods with dispersion span 0.22 eV, or 17% of r²SCAN+rVV10's value.", "zero_point_term_to_add_eV": {"r²SCAN+rVV10": 0.02}}, {"quantity": "saddle's energy from the gas", "definition": "The energy of the saddle less that of the reactants apart. It's negative where the saddle lies below the gas's level.", "eV": {"r²SCAN+rVV10": 0.01, "CCSD(T) on a cluster": 0.41, "HSE06-D3(BJ)": 0.29, "rev-vdW-DF2": 0.13, "RPBE": 1.08, "ωB97M-V on a cluster": 0.25}, "agreement": "The slab's 3 methods with dispersion agree on the sign, and span 0.28 eV.", "zero_point_term_to_add_eV": {"r²SCAN+rVV10": 0.21}}, {"quantity": "reverse barrier", "definition": "The energy of the saddle less that of the path's end.", "eV": {"r²SCAN+rVV10": 0.44, "CCSD(T) on a cluster": 0.59, "HSE06-D3(BJ)": 0.5, "rev-vdW-DF2": 0.37, "RPBE": 0.65, "ωB97M-V on a cluster": 0.52}, "agreement": "The slab's 3 methods with dispersion span 0.13 eV, or 30% of r²SCAN+rVV10's value.", "zero_point_term_to_add_eV": {"r²SCAN+rVV10": 0.0}}, {"quantity": "largest rise", "definition": "Each method's own largest rise from one state to a later one, between the reactants and the products, among the states that it calculated. In r²SCAN+rVV10 it's from the adsorbed complex to the products apart. In r²SCAN+rVV10 its surface after the step lies 0.56 eV above the lowest product found, so a better way to the gas may need up to that much less.", "eV": {"r²SCAN+rVV10": 1.44, "CCSD(T) on a cluster": 1.59, "HSE06-D3(BJ)": 1.54, "rev-vdW-DF2": 1.47, "RPBE": 1.87, "ωB97M-V on a cluster": 1.46}, "agreement": "The slab's 3 methods with dispersion span 0.10 eV, or 7% of r²SCAN+rVV10's value.", "zero_point_term_to_add_eV": {"r²SCAN+rVV10": -0.07}}, {"quantity": "adsorption energy", "definition": "The energy of the adsorbed complex less that of the reactants apart. It's negative where the gas binds, before it reacts. Only places near the reacting sites were searched.", "eV": {"r²SCAN+rVV10": -1.31, "CCSD(T) on a cluster": -1.18, "HSE06-D3(BJ)": -1.26, "rev-vdW-DF2": -1.21, "RPBE": -0.79, "ωB97M-V on a cluster": -1.22}, "agreement": "The slab's 3 methods with dispersion agree on the sign, and span 0.10 eV, or 8% of r²SCAN+rVV10's value. RPBE, without dispersion, has the same sign as r²SCAN+rVV10.", "zero_point_term_to_add_eV": {"r²SCAN+rVV10": 0.19}}, {"quantity": "reaction energy", "definition": "The energy of the products apart less that of the reactants apart. It's negative where the step releases energy. The surface after was relaxed from this path's end, and may not be in its lowest form.", "eV": {"r²SCAN+rVV10": 0.13, "CCSD(T) on a cluster": 0.28, "HSE06-D3(BJ)": 0.27, "rev-vdW-DF2": 0.27, "RPBE": 0.56, "ωB97M-V on a cluster": 0.22}, "agreement": "The slab's 3 methods with dispersion agree on the sign, and span 0.14 eV, or 108% of r²SCAN+rVV10's value. RPBE, without dispersion, has the same sign as r²SCAN+rVV10.", "zero_point_term_to_add_eV": {"r²SCAN+rVV10": 0.12}}, {"quantity": "reaction energy to the lowest product found", "definition": "The same equation's energy, to the lowest product of a separate search over sites and conformers, which a learned potential proposed and DFT relaxed. No path to that product was calculated. This case's series take this value. Its route or site: by a relay. In it O57 is bonded to H117 and Si53; Si81 is bonded to F114, F113, O78 and C85; F114 is bonded to Si81; H117 is bonded to O57.", "eV": {"r²SCAN+rVV10": -0.43, "HSE06-D3(BJ)": -0.29, "rev-vdW-DF2": -0.33, "RPBE": -0.04}, "agreement": "The slab's 3 methods with dispersion agree on the sign, and span 0.14 eV, or 33% of r²SCAN+rVV10's value. RPBE, without dispersion, has the same sign as r²SCAN+rVV10."}, {"quantity": "reaction energy before anything leaves", "definition": "The energy of the path's end less that of the reactants apart.", "eV": {"r²SCAN+rVV10": -0.43, "CCSD(T) on a cluster": -0.18, "HSE06-D3(BJ)": -0.21, "rev-vdW-DF2": -0.23, "RPBE": 0.43, "ωB97M-V on a cluster": -0.27}, "agreement": "The slab's 3 methods with dispersion agree on the sign, and span 0.22 eV, or 51% of r²SCAN+rVV10's value. RPBE, without dispersion, has the opposite sign to r²SCAN+rVV10.", "zero_point_term_to_add_eV": {"r²SCAN+rVV10": 0.21}}, {"quantity": "desorption energy of what leaves", "definition": "The energy of the products apart less that of the path's end. It includes the surface's relaxation afterwards, and no barrier to it was searched for. In r²SCAN+rVV10 its surface after the step lies 0.56 eV above the lowest product found, so a better way to the gas may need up to that much less.", "eV": {"r²SCAN+rVV10": 0.56, "CCSD(T) on a cluster": 0.45, "HSE06-D3(BJ)": 0.48, "rev-vdW-DF2": 0.5, "RPBE": 0.13, "ωB97M-V on a cluster": 0.49}, "agreement": "The slab's 3 methods with dispersion agree on the sign, and span 0.08 eV, or 14% of r²SCAN+rVV10's value. RPBE, without dispersion, has the same sign as r²SCAN+rVV10.", "zero_point_term_to_add_eV": {"r²SCAN+rVV10": -0.1}}], "rate_constants": {"about": "log₁₀ of rates in s⁻¹ over one saddle at one site, by harmonic transition-state theory. Each takes its method's energies, and r²SCAN+rVV10's quantum vibrations of the atoms that the zero-point terms cover, with those under 50 cm⁻¹ raised to that. The spread is that of the methods with dispersion. It isn't the whole error, since tunnelling, other paths, anharmonic motion and the other atoms' entropy are left out. None is given where a barrier is too low for the theory, or from a molecule that the method binds by under 3kT. They haven't been checked against measurements, and aren't rates of growth or etching.", "tables": [{"of": "From the adsorbed complex over the saddle. The molecule can desorb instead, so this doesn't rank gases by how readily they react. The products lie above this saddle, so the whole step can be far slower.", "rates": [{"celsius": 25, "log10_per_second": {"r²SCAN+rVV10": -11.3, "CCSD(T) on a cluster": -15.9, "HSE06-D3(BJ)": -15.1, "rev-vdW-DF2": -11.7, "RPBE": -20.7, "ωB97M-V on a cluster": -13.8}, "spread_in_decades": 4.6}, {"celsius": 250, "log10_per_second": {"r²SCAN+rVV10": -1.9, "CCSD(T) on a cluster": -4.5, "HSE06-D3(BJ)": -4.0, "rev-vdW-DF2": -2.1, "RPBE": -7.2, "ωB97M-V on a cluster": -3.2}, "spread_in_decades": 2.6}, {"celsius": 600, "log10_per_second": {"r²SCAN+rVV10": 3.1, "CCSD(T) on a cluster": 1.6, "HSE06-D3(BJ)": 1.8, "rev-vdW-DF2": 3.0, "RPBE": -0.1, "ωB97M-V on a cluster": 2.3}, "spread_in_decades": 1.5}]}, {"of": "Backwards from the path's end over the saddle. The molecule can desorb instead, so this doesn't rank gases by how readily they react.", "rates": [{"celsius": 25, "log10_per_second": {"r²SCAN+rVV10": 4.5, "CCSD(T) on a cluster": 2.0, "HSE06-D3(BJ)": 3.5, "rev-vdW-DF2": 5.7, "RPBE": null, "ωB97M-V on a cluster": 3.2}, "spread_in_decades": 3.7}, {"celsius": 250, "log10_per_second": {"r²SCAN+rVV10": 7.4, "CCSD(T) on a cluster": 6.0, "HSE06-D3(BJ)": 6.8, "rev-vdW-DF2": 8.1, "RPBE": null, "ωB97M-V on a cluster": 6.6}, "spread_in_decades": 2.1}, {"celsius": 600, "log10_per_second": {"r²SCAN+rVV10": 8.9, "CCSD(T) on a cluster": 8.0, "HSE06-D3(BJ)": 8.5, "rev-vdW-DF2": 9.3, "RPBE": null, "ωB97M-V on a cluster": 8.4}, "spread_in_decades": 1.3}]}]}, "states": {"about": "All of these are r²SCAN+rVV10's, unless a key names another method. An atom's number is its place in the cell, and a bonded neighbour is any atom within about 1.3 times the sum of the covalent radii, which at a saddle can be a mere contact. Energies count from the surface before the step, with any arriving gas far away. An imaginary wavenumber is from DFT's curvature along a direction that the optimiser's model gave, so its size is roughly a lower limit. Stiff vibrations are the harmonic ones above 1300 cm⁻¹, of the atoms around the reacting bonds alone. A slab's gap and edges are those of the whole thin slab at its k-points, surface states and underside included, so they aren't the material's own. Where a molecule has no bound empty level, its LUMO is a state of its box. The dipole is the whole cell's, and is positive where its positive end is on top. Bader's charges are from VASP's smooth valence density, in basins that critic2 found, and in tests lay up to 0.23 e from those of our DFT code (about 6% of Si's, and 10% of H's). ", "in_order": [{"state": "the surface before the step", "is": "a minimum", "lengths_Å": {"Si81–O78": 1.62}, "stiff_vibrations_per_cm": [1377, 3018, 3072], "bonded_neighbours_Å": {"O78": "Si54 1.62, Si81 1.62", "Si81": "F113 1.60, O78 1.62, O57 1.62, C85 1.83"}, "bader_charges_e": {"O78": -1.63, "Si81": 3.14}, "gap_eV": {"r²SCAN+rVV10": 6.7, "HSE06-D3(BJ)": 7.75}, "band_edges_from_the_vacuum_eV": {"r²SCAN+rVV10": {"highest_filled": -8.19, "lowest_empty": -1.49}, "HSE06-D3(BJ)": {"highest_filled": -9.1, "lowest_empty": -1.35}}, "dipole_e_Å": -0.02, "angles_deg": {"Si81–O78–Si54": 138}}, {"state": "the first arriving gas", "is": "a molecule of HF", "lengths_Å": {"F114–H115": 0.92}, "stiff_vibrations_per_cm": [4055], "bonded_neighbours_Å": {"F114": "H115 0.92", "H115": "F114 0.92"}, "bader_charges_e": {"F114": -0.77, "H115": 0.77}, "homo_lumo_gap_eV": {"r²SCAN+rVV10": 9.72, "HSE06-D3(BJ)": 10.73}}, {"state": "the second arriving gas", "is": "a molecule of H₂O", "lengths_Å": {"O116–H117": 0.96}, "stiff_vibrations_per_cm": [1629, 3778, 3882], "bonded_neighbours_Å": {"O116": "H117 0.96, H118 0.96", "H117": "O116 0.96"}, "bader_charges_e": {"O116": -1.25, "H117": 0.62}, "homo_lumo_gap_eV": {"r²SCAN+rVV10": 7.19, "HSE06-D3(BJ)": 7.95}}, {"state": "the adsorbed complex", "is": "a minimum off the path, the lowest that was found with the gas whole, which may lie at another site", "energy_eV": -1.31, "lengths_Å": {"O116–H115": 1.51, "F114–H115": 0.98, "O116–H117": 0.97, "F114–H108": 1.72, "H117–O99": 1.89}, "stiff_vibrations_per_cm": [1378, 1649, 2880, 3019, 3073, 3558, 3708], "bonded_neighbours_Å": {"O99": "H103 0.97, Si75 1.64", "H108": "O105 0.98", "F114": "H115 0.98", "H115": "F114 0.98", "O116": "H118 0.97, H117 0.97", "H117": "O116 0.97"}, "bader_charges_e": {"O99": -1.49, "H108": 0.7, "F114": -0.82, "H115": 0.78, "O116": -1.3, "H117": 0.68, "sum over the atoms from the gas": -0.01}, "gap_eV": {"r²SCAN+rVV10": 6.66, "HSE06-D3(BJ)": 7.74}, "dipole_e_Å": -0.29}, {"state": "the path's start", "is": "a minimum", "energy_eV": -1.27, "lengths_Å": {"Si81–F114": 3.69, "O116–H115": 1.49, "O78–H117": 5.13, "F114–H115": 0.98, "O116–H117": 0.98, "Si81–O78": 1.61}}, {"state": "the saddle", "is": "a saddle", "energy_eV": 0.01, "lengths_Å": {"Si81–F114": 1.76, "O116–H115": 1.01, "O78–H117": 1.76, "F114–H115": 1.54, "O116–H117": 1.01, "Si81–O78": 1.77}, "angles_deg": {"H115–F114–Si81": 109, "O78–Si81–F114": 83, "F114–H115–O116": 148, "H117–O116–H115": 97, "O116–H117–O78": 142, "Si81–O78–H117": 100}, "imaginary_wavenumber_per_cm": 229, "bonded_neighbours_Å": {"O78": "Si54 1.62, Si81 1.77", "Si81": "O57 1.66, O78 1.77, F113 1.69, F114 1.76, C85 1.86", "F114": "Si81 1.76", "H115": "O116 1.01", "O116": "H115 1.01, H117 1.01, H118 1.03", "H117": "O116 1.01"}, "bader_charges_e": {"O78": -1.61, "Si81": 3.16, "F114": -0.85, "H115": 0.72, "O116": -1.34, "H117": 0.71}, "gap_eV": {"r²SCAN+rVV10": 6.19, "HSE06-D3(BJ)": 7.14}, "dipole_e_Å": 0.3}, {"state": "the path's end", "is": "a minimum", "energy_eV": -0.43, "lengths_Å": {"Si81–F114": 1.61, "O116–H115": 0.96, "O78–H117": 0.99, "F114–H115": 2.3, "O116–H117": 1.75, "Si81–O78": 2.57}, "stiff_vibrations_per_cm": [1399, 1663, 3017, 3085, 3252, 3596, 3811], "bonded_neighbours_Å": {"O78": "H117 0.99, Si54 1.62", "Si81": "F114 1.61, F113 1.62, O57 1.62, C85 1.83", "F114": "Si81 1.61", "H115": "O116 0.96", "O116": "H115 0.96, H118 0.97", "H117": "O78 0.99"}, "bader_charges_e": {"O78": -1.5, "Si81": 3.13, "F114": -0.86, "H115": 0.67, "O116": -1.32, "H117": 0.69}, "gap_eV": {"r²SCAN+rVV10": 6.4, "HSE06-D3(BJ)": 7.34}, "dipole_e_Å": 0.26}, {"state": "the surface after the step", "is": "a minimum", "lengths_Å": {"Si81–F114": 1.61, "O78–H117": 0.97, "Si81–O78": 2.68}, "stiff_vibrations_per_cm": [1379, 3021, 3091, 3733], "bonded_neighbours_Å": {"O78": "H117 0.97, Si54 1.63", "Si81": "F113 1.61, F114 1.61, O57 1.62, C85 1.83", "F114": "Si81 1.61", "H117": "O78 0.97"}, "bader_charges_e": {"O78": -1.46, "Si81": 3.14, "F114": -0.86, "H117": 0.66}, "gap_eV": {"r²SCAN+rVV10": 6.51, "HSE06-D3(BJ)": 7.5}, "band_edges_from_the_vacuum_eV": {"r²SCAN+rVV10": {"highest_filled": -7.98, "lowest_empty": -1.47}, "HSE06-D3(BJ)": {"highest_filled": -8.91, "lowest_empty": -1.4}}, "dipole_e_Å": 0.06}, {"state": "the leaving gas", "is": "a molecule of H₂O", "lengths_Å": {"O116–H115": 0.96}, "stiff_vibrations_per_cm": [1635, 3784, 3888], "bonded_neighbours_Å": {"H115": "O116 0.96", "O116": "H115 0.96, H118 0.96"}, "bader_charges_e": {"H115": 0.62, "O116": -1.25}, "homo_lumo_gap_eV": {"r²SCAN+rVV10": 7.19, "HSE06-D3(BJ)": 7.96}}]}, "structures": {"about": "Positions in Å of the reacting groups and the atoms that hold them, with the vacuum along +z. The minima and saddles are r²SCAN+rVV10's. The slab is periodic in its plane, so two bonded atoms may be printed a cell apart.", "the path's start": "Si54 4.57 0.39 11.29; O57 7.31 -1.58 11.62; O78 5.75 0.39 12.40; Si81 7.04 -0.49 12.79; C85 8.45 0.59 13.20; F113 6.60 -1.36 14.07; F114 5.73 2.04 15.14; H115 6.04 2.97 15.20; O116 6.52 4.38 15.34; H117 7.37 4.57 14.89; H118 5.88 5.02 15.00", "the saddle": "Si54 4.78 0.36 11.32; O57 7.27 -1.57 11.67; O78 6.00 0.46 12.39; Si81 7.16 -0.69 13.08; C85 8.54 0.54 13.29; F113 7.76 -1.99 13.98; F114 6.04 -0.67 14.44; H115 5.87 0.79 14.90; O116 5.79 1.76 14.66; H117 5.97 1.65 13.67; H118 4.77 1.97 14.68", "the path's end": "Si54 4.70 0.51 11.32; O57 7.41 -1.70 11.90; O78 5.98 0.81 12.27; Si81 7.56 -0.93 13.32; C85 8.55 0.61 13.32; F113 8.27 -1.96 14.34; F114 6.14 -0.93 14.09; H115 5.97 0.99 15.35; O116 5.90 1.78 14.81; H117 5.86 1.23 13.16; H118 4.98 2.07 14.91"}, "run_times": ["relaxations with the learned potential PET-MAD and D3(BJ) (113 atoms): 54 s on 8 vCPUs (Intel Xeon).", "search for the lowest product with the learned potential PET-MAD and D3(BJ), 2 runs (115 to 118 atoms): 464 to 525 s each on 16 vCPUs (AMD EPYC).", "search for the step's paths with the learned potential PET-MAD and D3(BJ) (118 atoms): 6,734 s on 16 vCPUs (AMD EPYC).", "starts for a second search with the learned potential PET-MAD and D3(BJ) (118 atoms): 377 s on 8 vCPUs (AMD EPYC).", "searches for saddles and their ends with a learned potential, and not DFT (118 atoms): 127 s on one shared H100.", "single points on a second search's paths with the learned potential PET-MAD and D3(BJ) (118 atoms): 165 s on 4 vCPUs (AMD EPYC).", "first guesses at the step's saddles with the learned potential PET-MAD and D3(BJ) (115 atoms): 332 s on 16 vCPUs (Intel Xeon).", "relaxations with a learned potential, and not DFT (115 atoms): 54 s on one shared H100.", "checks of the proposed structures with the learned potential PET-MAD and D3(BJ) (115 atoms): 23 s on 8 vCPUs (AMD EPYC).", "search for adsorbed complexes with the learned potential PET-MAD and D3(BJ), 2 runs (118 atoms): 693 to 920 s each on 16 vCPUs (Intel Xeon).", "single points of a molecule or a capped cluster in HSE06-D3(BJ), ωB97M-V, r²SCAN+rVV10, in a triple-zeta basis, in PySCF, 8 runs (2 to 18 atoms): 9 to 117 s each on 8 vCPUs (AMD EPYC).", "CCSD(T) of a molecule or a capped cluster in a triple-zeta basis, with MP2 in a quadruple-zeta one, in PySCF, 4 runs (2 to 13 atoms): 6 to 127 s each on 8 vCPUs (AMD EPYC).", "CCSD(T) of a molecule or a capped cluster in a triple-zeta basis, with MP2 in a quadruple-zeta one, in PySCF, 4 runs (15 to 18 atoms): 352 to 558 s each on 16 vCPUs (AMD EPYC, Intel Xeon)."]}